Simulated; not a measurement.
{"formula": "CsNa2LiF4", "space_group": "Cmcm", "property": "relaxed structure and formation energy", "method": {"name": "r²SCAN", "program": "dft", "known_error": "On oxides and halides in our tests, it missed measured formation enthalpies by 0.07 eV per atom and volumes by 1% on average. Its competing phases and elements may have used any of our builds. Put on one zero, their energies agreed within 0.13 meV per atom in nine of ten, but about one magnetic run in fifty ended in another state."}, "notes": ["A learned potential took the relaxation's first steps, and DFT finished it. No distortion of lower symmetry was looked for, except any that an order of spins or orbitals brings, so the crystal may be unstable against one.", "The hull is built from a list of measured and predicted phases of these elements, in the same method. Most of those were relaxed by a learned potential and then loosely by DFT, which in a few left the potential's cell as it was.", "A label such as F1 counts that element's sites, in the structure's order.", "The formation energy is relative to bcc Cs, bcc Na, bcc Li and F₂ molecules.", "Our list of phases has no other structure of this formula, so none was compared.", "The gap of a halide in r²SCAN is typically 25 to 35% too narrow, by our tests."], "structure": {"cell": {"a": 3.495, "b": 11.928, "c": 11.397}, "sites": [["Cs", "4c", 0, 0.0999, 0.25], ["Na", "8f", 0, 0.3655, 0.0446], ["Li", "4c", 0, 0.8309, 0.25], ["F", "4a", 0, 0, 0], ["F", "4c", 0, 0.3968, 0.25], ["F", "8f", 0, 0.2478, 0.6126]], "relaxed_in": "r²SCAN", "before_relaxation": {"source": "a calculated one from the Alexandria database", "space_group": "Cmcm", "cell": {"a": 3.557, "b": 12.128, "c": 11.638}, "sites": [["Cs", "4c", 0, 0.0996, 0.25], ["Na", "8f", 0, 0.3634, 0.0453], ["Li", "4c", 0, 0.8303, 0.25], ["F", "4a", 0, 0, 0], ["F", "4c", 0, 0.3992, 0.25], ["F", "8f", 0, 0.2502, 0.6136]]}}, "values": {"formation_energy_eV_per_atom": -2.939, "energy_above_hull_meV_per_atom": 46, "cohesive_energy_eV_per_atom": 3.93, "band_gap_eV": 7.0, "gap_is_direct": true, "least_direct_gap_eV": 7.0, "density_g_per_cm3": 3.66, "volume_Å3_per_atom": 14.85, "magnetic_order": "none", "dimensions_of_bonding": 3, "is_polar": false, "nearest_neighbours_Å": {"Li–F": 1.83, "Na–F": 2.28, "Cs–F": 2.97}, "neighbours": {"Cs": "8 F (4 at 2.97, 2 at 2.99 and 2 at 3.09 Å) [1 more F at 3.54 Å]", "Na": "6 F at 2.28 to 2.43 Å [NaF₆ octahedron, angles 76 to 104°]", "Li": "4 F (2 at 1.83 and 2 at 1.92 Å) [LiF₄, with angles of 102, 118 and 132°]", "F1": "4 Na at 2.43 Å and 2 Cs at 3.09 Å", "F2": "2 Li at 1.92 Å (132° apart), 2 Na at 2.37 Å and 2 Cs at 2.99 Å", "F3": "1 Li at 1.83 Å, 3 Na (1 at 2.28 and 2 at 2.34 Å) and 2 Cs at 2.97 Å"}, "shortest_distances_of_other_pairs_Å": {"Na–Li": 2.95, "Cs–Li": 3.21, "Na–Na": 3.37, "Cs–Cs": 3.5, "Li–Li": 3.5, "Cs–Na": 3.81}, "lowest_mixture_of_other_formulas": [{"formula": "NaF", "space_group": "Fm-3m", "share_of_atoms": 0.5, "formation_energy_eV_per_atom": -2.951, "structure_is_from": "the Materials Project"}, {"formula": "CsLiF2", "space_group": "C2/c", "share_of_atoms": 0.5, "formation_energy_eV_per_atom": -3.019, "structure_is_from": "the Materials Project"}], "energy_above_that_mixture_meV_per_atom": 46}, "notes_on_the_results": {"notes": ["Through its 6 F, Na shares edges with 5 Na and 2 Li, and corners with 3 Na (Na–F–Na 162 to 180°) and 1 Li. Through its 4 F, Li shares edges with 4 Na, and corners with 2 Na and 2 Li (Li–F–Li 132°). That count leaves out Cs.", "No moments survive from a start with parallel spins.", "The band gap is direct, at Γ. The valence bands are as high at the zone-boundary point k = (0.5, 0.5, 0), to within 0.01 eV. Here k is in the reciprocal axes of the conventional cell."]}, "run_times": {"relaxation_and_ground_state": ["The learned potential PET-MAD, first guess at the structure, which DFT may not use (16 atoms): 15 s on 4 vCPUs (Intel Xeon).", "r²SCAN single point, 2 runs (16 atoms): 19 s (48 k-points, spin-polarised) and 24 s (192 k-points) on 4 vCPUs (Intel Xeon).", "r²SCAN relaxation (16 atoms, 48 k-points, 4 steps): 18 s on 4 vCPUs (Intel Xeon).", "r²SCAN single point with band energies (16 atoms, 48 k-points, bands at 70 k-points): 8 s on 16 vCPUs (Intel Xeon).", "r²SCAN single point with band energies (16 atoms, 48 k-points, bands at 23 k-points): 16 s on 4 vCPUs (Intel Xeon).", "Together these used 8.3 vCPU-minutes."]}}